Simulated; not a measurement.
{"formula": "Cu2V2O7", "space_group": "C2/c", "property": "lattice thermal conductivity", "of": {"temperature_K": 600}, "method": {"name": "the phonons' Boltzmann equation with three-phonon, four-phonon and isotope scattering but none by spins, and wave-like tunnelling between branches, on forces from r²SCAN", "program": "The DFT code, phono3py 4.13 and FourPhonon 1.3, with our own scripts for the force constants", "known_error": "In our tests near 300 K, some in PBEsol, crystals that were too anharmonic for this method or had imaginary modes came out at 0.3 to 4 times the measured value."}, "notes": ["The forces are those of the antiferromagnetic state that was calculated, at 0 K. Heat that the spins carry is left out, and so is their scattering of phonons. That scattering would lower the lattice's part, above all where the spins are disordered. In our test at 300 K, MnF₂, MnO and MnTe, and NiO and Fe₂O₃ with a U, came out at 0.7 to 1.4 times their measured conductivities, but Cr₂O₃ at 3.4 times.", "Wavevectors q are in the reciprocal axes of the conventional cell.", "The remaining notes are on the crystal's structure and ground state.", "r²SCAN can choose the wrong magnetic order, or give one to a crystal that really has none."], "caution": "Some of these results are doubtful; see the notes after them.", "structure": {"cell": {"a": 7.75, "b": 7.95, "c": 10.088, "beta": 109.86}, "sites": [["Cu", "8f", 0.1889, 0.0714, 0.4855], ["V", "8f", 0.221, 0.2797, 0.7861], ["O", "4e", 0, 0.6304, 0.25], ["O", "8f", 0.1237, 0.0903, 0.1023], ["O", "8f", 0.2256, 0.0951, 0.8628], ["O", "8f", 0.2395, 0.2511, 0.3731]], "relaxed_in": "r²SCAN", "starting_structure": "a measured one from the Crystallography Open Database"}, "values": {"conductivity_W_per_m_K": null}, "ground_state": {"method": "r²SCAN", "program": "dft", "energy_above_hull_meV_per_atom": 0, "magnetic_order": "antiferromagnetic"}, "notes_on_the_results": {"notes": ["The conductivity isn't settled, since the calculation gives its phonons a mean width of 11.4% of their frequencies, which is too wide for the method, whose limit is 8%. That width may be the method's error, since the crystal has stiff bonds, with phonons up to 999 cm⁻¹, and where such bonds swing, as in a molecular ion, this method can overstate four-phonon scattering. Without four-phonon scattering, whose calculated rates are unsure once they are so high, the mean width would be 5.1%. The fitted force constants give no imaginary phonon.", "The solution itself came to 1.38 W/(m K), as a mean over directions. That and the figures below may be far off, and count as no values. In our tests, crystals that were too anharmonic mostly came out at 0.4 to 0.9 times their measured conductivities, but CuI at 4 times. The force constants were fitted to the forces in 70 randomly displaced supercells, with Born charges found by perturbation theory with PBEsol+U, on the crystal as relaxed in that.", "By direction, the solution came to 1.09 W/(m K) along a, 1.47 along b and 1.75 along c, and its principal values are 0.92, 1.47 and 1.76. The lowest lies 7° from the normal to b and c.", "The heat capacity is 2.83 MJ/(m³ K). In displacements as large as classical thermal motion's, the cubic forces are 22% of the harmonic ones. The strongest bonds set that figure, which says little of a loosely held atom. Over all the modes, most of which carry little heat, the phonons' widths are on average 11.4% of their frequencies, and would be 5.1% without four-phonon scattering. Four-phonon collisions make 43% of the scattering of those that carry the heat.", "Half of the heat is carried by phonons below 64 cm⁻¹, and nine tenths below 689, in a spectrum that reaches 999 and whose widest gap runs from 587 to 668. Half is carried by free paths of over 1.6 nm, in modes that hold 1.4% of the heat capacity. Half is carried by phonons that are faster than 2.3 km/s, and half by those that live longer than 0.66 ps. These medians follow whichever modes still carry the heat, so more scattering can raise them.", "By frequency, in steps of 100 cm⁻¹ from zero, the shares of the heat are 56, 19, 8, 4, 1, 0, 2 and 6%, with 3% above 800. By branch, counted from the lowest at each wavevector, the first 6 carry 25, 19, 8, 1, 0 and 1%, and the other 60 together 46%.", "These are the 8 modes with the largest shares of the heat on this mesh of 250 wavevectors, each with its number of equivalent wavevectors, its frequency, speed and lifetime, and their joint share: branch 1 at q = (0, 0, 1/5), ×2, 17 cm⁻¹, 3.5 km/s, 13 ps, 4.3%; branch 2 at q = (1/5, 0, 0), ×2, 18 cm⁻¹, 2.2 km/s, 20 ps, 3.5%; branch 2 at q = (0, 0, 1/5), ×2, 27 cm⁻¹, 3.8 km/s, 8.4 ps, 3.3%; branch 2 at q = (1/5, 1/5, 0), ×4, 38 cm⁻¹, 3.8 km/s, 3.8 ps, 3.1%; branch 2 at q = (0, 1/5, 0), ×2, 34 cm⁻¹, 4.1 km/s, 3.7 ps, 2.2%; branch 1 at q = (1/5, 0, −1/5), ×2, 26 cm⁻¹, 3.8 km/s, 4.0 ps, 2.0%; branch 1 at q = (0, 1/5, 0), ×2, 18 cm⁻¹, 2.1 km/s, 12 ps, 1.8%; branch 3 at q = (0, 0, 1/5), ×2, 48 cm⁻¹, 6.7 km/s, 1.4 ps, 1.6%. The modes nearest Γ also stand for the longer waves that the mesh misses, so their shares, and those of the lowest frequencies, depend on the mesh. The four-phonon rates are sampled at random, so the lifetime and share of a mode that is scattered mostly that way can be far off.", "It would be 53% higher without four-phonon scattering, the same with one isotope of each element, and the same by relaxation times, which treat every collision as resisting the flow. Tunnelling between modes gives 54% of it, or 0.75 W/(m K), which is left out of the shares of the heat above. Tunnelling isn't calculated again for any figure in grains, with one isotope or without four-phonon scattering. Our own correction for the longest sound waves, which phono3py's mesh samples poorly, gives 6% of the conductivity. In grains of 100 nm, whose walls scatter every phonon, it is 1.33 W/(m K), or 96% as much.", "At 600 K its phonons are strongly damped. Heat then also shifts their frequencies, which is left out, and can change the value by a third or more. The widths and the four-phonon share may be too high, and the conductivity too low, since the crystal has stiff bonds, with phonons up to 999 cm⁻¹, and where such bonds swing, as in a molecular ion, this method can overstate four-phonon scattering.", "A separate calculation of its harmonic spectrum, by frozen waves, found no imaginary mode at its own wavevectors.", "The remaining notes are on the crystal's structure and ground state.", "Without a U, the gap in r²SCAN of a compound with moments on an open d shell can be several times too narrow."]}, "run_times": {"this_property": ["Drawing of randomly displaced supercells: 3 s on 4 vCPUs (AMD EPYC).", "r²SCAN single point, 74 runs (spin-polarised): from 20 s (66 atoms, 6 k-points) to 1.7 min (110 atoms, 12 k-points) on 16 vCPUs, summing to 62 min.", "PBEsol+U single point, 4 runs (22 atoms, spin-polarised): from 21 s to 25 s (both of those: 30 k-points) on 4 vCPUs (AMD EPYC), summing to 93 s.", "PBEsol+U single point (22 atoms, 144 k-points, spin-polarised): 31 s on 16 vCPUs (AMD EPYC).", "PBEsol+U search for the lowest filling of the orbitals, 2 runs (22 atoms, 9 k-points, spin-polarised, light settings): 18 to 27 s each on 4 vCPUs (AMD EPYC).", "PBEsol+U relaxation (22 atoms, 30 k-points, spin-polarised, 8 steps): 22 s on 16 vCPUs (AMD EPYC).", "PBEsol+U single point with band energies, 3 runs (22 atoms, 144 k-points, spin-polarised): from 34 s (bands at 10 k-points) to 42 s (bands at 79 k-points) on 16 vCPUs (AMD EPYC), summing to 1.9 min.", "PBEsol+U DFPT permittivity and Born charges with their ground state (22 atoms, 48 k-points, 360-point k-mesh for the field's response in a reduced basis, spin-polarised): 5.7 min on 32 vCPUs (AMD EPYC).", "phono3py and FourPhonon, phonon Boltzmann transport with three-phonon scattering and randomly sampled four-phonon processes, after a fit of force constants to given forces (22 atoms, 250 three-phonon q-points): 4.3 min on 16 vCPUs (AMD EPYC).", "Together these used 22 vCPU-hours."]}}